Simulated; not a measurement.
{"formula": "MgFeSiO4", "space_group": "Pnma", "property": "effective masses", "method": {"name": "r²SCAN+U without spin–orbit coupling or phonons, as the bare bands' conductivity masses, averaged over each edge's carriers at 300 K", "program": "The DFT code and BoltzTraP2 26.3.1"}, "notes": ["A carrier's mass is the harmonic mean over directions.", "The distance to the next band is the least at one k-point, among the states within 0.1 eV of the edge.", "The moments are held in their order, which a real crystal may have lost at 300 K. Another order, even of nearly the same energy, can halve or double a heavy mass.", "These masses can depend strongly on the U, and with the same U two codes differed by a quarter in one of our tests. Real carriers in such a crystal may hop as small polarons, which are left out.", "Coordinates of k are in the reciprocal axes of the conventional cell.", "The remaining notes are on the crystal's structure and ground state.", "In our tests on oxides, the gap in r²SCAN with a U missed measured ones by 0.5 eV on average, and was about as often too wide as too narrow.", "r²SCAN+U can choose the wrong magnetic order, or give one to a crystal that really has none."], "caution": "Some of these results are doubtful; see the notes after them.", "structure": {"cell": {"a": 10.376, "b": 6.074, "c": 4.76}, "sites": [["Mg", "4a", 0, 0, 0], ["Fe", "4c", 0.2212, 0.25, 0.4816], ["Si", "4c", 0.4071, 0.25, 0.9251], ["O", "4c", 0.0501, 0.25, 0.7288], ["O", "4c", 0.4138, 0.25, 0.2637], ["O", "8d", 0.1613, 0.5345, 0.2798]], "relaxed_in": "r²SCAN+U (U = 2.5 eV on Fe)", "starting_structure": "a calculated one from the Materials Project"}, "values": {"electron_mass_mₑ": 0.55, "electron_masses_by_direction_mₑ": {"along a": 0.53, "along b": 0.55, "along c": 0.56}, "electron_density_of_states_mass_mₑ": 0.52, "effective_density_of_conduction_states_at_300_K_per_cm3": 9.5e+18, "conduction_bottom_at": "Γ", "distance_to_the_next_conduction_band_of_its_spin_eV": 0.42, "hole_mass_mₑ": 40, "hole_masses_by_direction_mₑ": {"along a": 35, "along c": 43, "along b": 45}, "hole_density_of_states_mass_mₑ": 20, "effective_density_of_valence_states_at_300_K_per_cm3": 2.2e+21, "valence_top_at": "zone-boundary point k = (0, 0.5, 0.5)", "distance_to_the_next_valence_band_of_its_spin_eV": 0.0}, "ground_state": {"method": "r²SCAN+U", "program": "dft", "energy_above_hull_meV_per_atom": 0, "magnetic_order": "antiferromagnetic"}, "notes_on_the_results": {"on_the_method": {"known_error": "We have no test on magnets or on bands as narrow as its holes', whose masses depend strongly on the functional and the U, and whose real carriers often hop as small polarons."}}, "run_times": {"this_property": ["r²SCAN+U single point with band energies, 5 runs (28 atoms, 126 k-points, spin-polarised): from 53 s (bands at 42 k-points) to 2.9 min (bands at 320 k-points) on 16 vCPUs (AMD EPYC), summing to 8.2 min.", "BoltzTraP2, band interpolation and Boltzmann transport (28 atoms, 8 bands, 157 irreducible k-points): 5 s on 4 vCPUs (AMD EPYC).", "Together these used 2.2 vCPU-hours."]}}